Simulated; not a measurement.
{"property": "adsorption energy beyond DFT", "adsorbate": "aniline", "adsorbate_name": "aniline", "adsorbate_formula": "C6H7N", "surface": "amorphous SiO₂ with 4.1 OH per nm²", "series": ["Adsorption of ammonia and the primary amines, RNH2, on amorphous SiO₂ with 4.1 OH per nm², changing the group R", "Adsorption of substituted benzenes on amorphous SiO₂ with 4.1 OH per nm², changing the substituent", "Adsorption of aniline on hydroxylated amorphous oxides, changing the oxide", "Adsorption of aniline on hydroxylated SiO₂, changing its form and face", "Adsorption of aniline on the metals, nitrides and oxides that meet in selective deposition, changing the surface", "Adsorption of aniline on amorphous SiO₂, changing how the surface is ended"], "definition": "The energy of the slab with one adsorbate, less those of the relaxed clean slab and the free adsorbate, so that a negative one means binding. It has no zero-point, thermal or spin–orbit term.", "slab": "The slab was cut from a glass that the learned potential PET-MAD-S 1.6 quenched from the melt, and that r²SCAN+rVV10 relaxed to zero stress. Its lower part is held, and the cut bonds there are capped with H or OH. That potential chose which silanols to condense, and annealed the top, and r²SCAN+rVV10 then chose among several forms. Its cell has 60 O, 29 Si and 12 H, and one adsorbate on one side, which is 0.69 per nm².", "structures": "A value beyond DFT is from single points on r²SCAN+rVV10's lattice and structures, and not at its own minimum. The structure with the adsorbate is the lowest found in which it stays whole, from poses that learned potentials proposed. No atom of it is within bonding distance of the surface. It accepts 1 hydrogen bond.", "methods": {"RPA": "Exact exchange and the RPA's correlation on PBEsol's orbitals, with PAW, cutoffs of 570 eV for the orbitals and 200 eV for the response, and the DFT code's own corrections for that cutoff and for the mesh. It takes the whole slab, without spin, in a cell 22 Å high, with the Γ point, and the free adsorbate in a box. rSE adds renormalised single excitations.", "CCSD(T)-corrected": "The slab's value in RPA+rSE, plus CCSD(T)'s less RPA+rSE's on the slab's atoms that lie round the adsorbate, which are cut alike from the clean slab. With H on their 22 cut bonds they make a cluster of 4 separate pieces, H10O3Si4, H8O4Si3, H4OSi and H2O. CCSD(T) is MP2, extrapolated from triple- and quadruple-zeta sets with half of the counterpoise correction, plus its difference from MP2 in the smaller set, with frozen cores, frozen natural orbitals and a tolerance of 1 meV. The sets are correlation-consistent, with diffuse functions on N and O. The cluster's RPA is extrapolated like its MP2, and its functionals take the larger set.", "the functionals": "Plane-wave PAW DFT, with a dipole correction and Gaussian smearing of 0.01 eV, extrapolated to none. r²SCAN+rVV10 relaxed the slabs at a cutoff of 570 eV with the Γ point. rev-vdW-DF2, RPBE-D3, HSE06-D3 and ωB97M-V are self-consistent single points on those structures, at 510 eV (570 for ωB97M-V). D3 is the dftd3 library's, with zero damping for RPBE and Becke–Johnson damping for HSE06. The free adsorbate is in a box, at Γ, relaxed from a conformer that the learned potential OrbMol chose. The DFT code's cutoffs are the middle of a smooth edge, and its single points have its search for lower electronic states. The slab's runs have no spin, and that with the adsorbate was tested for a magnetic state."}, "known_errors": {"beyond DFT": "Against 14 measured energies of small molecules on hydroxylated silica, CCSD(T)-corrected erred by 0.43 eV (79%) on average, nearly all by binding too strongly, which missed our marks; r²SCAN+rVV10 erred by 0.51 eV (95%) in the same cases. All but one set a powder against the best site of one patch of glass, which is a hollow or a strained Si. In tests of convergence alone, a finer mesh or a higher response cutoff moved the RPA by 0.01 eV (1%) on average. A larger cluster moved the corrected value by 0.01 eV (1%). It also keeps the difference between RPA+rSE in plane waves and in Gaussians, which was 0.02 eV (2%) on average and 0.09 eV at most.", "the functionals": "Against 14 measured energies of small molecules on hydroxylated silica, r²SCAN+rVV10 failed our check. It missed them by 0.51 eV on average (95% of their mean), mostly binding too strongly, and changes between like cases by 0.30 eV (326%). The other methods' errors in the energies were 83% in rev-vdW-DF2, 78% in RPBE-D3, 101% in HSE06-D3 and 93% in ωB97M-V. All but one of those cases set a powder against the best site of a small patch of glass, which has deep hollows and strained Si. They leave out additions across a Si–O bond, by a rule made after the first results. On quartz, the one crystal, r²SCAN+rVV10's error was 5%. In 76 adsorptions of molecules on silicon and, less often, its oxide and nitride, mostly weak ones, the mean differences from our values corrected to CCSD(T) were 8% (0.05 eV) for r²SCAN+rVV10, 10% for rev-vdW-DF2, 12% for ωB97M-V, 15% for RPBE-D3 and 17% for HSE06-D3. In 70 random cases, two searches that were at least as thorough as this one differed by over 0.05 eV in five (by up to 1.2 eV, or about 50%), and in a sixth only one of them found a minimum with the molecule whole. So a lower structure is missed in a few per cent or more. In 25 cases, 1.3 to 2 times the area moved the energy by 0.02 eV on average (1%), and 0.19 at most. In 27 cases on nine crystalline faces, a slab half as thick again moved it by 0.01 eV on average (1%) and 0.08 at most, but on rutile TiO₂(110) the thickness moved it by up to 0.3 eV (12%). "}, "notes": ["This is one patch of 1.5 nm² of one glass, whose sites differ from each other and from other patches'. It has strained small rings, and hollows about 5 Å deep.", "The energies here count from a higher, metastable form."], "adsorption_energy_eV": {"CCSD(T)-corrected": -0.99, "RPA+rSE": -1.03, "RPA": -0.85, "r²SCAN+rVV10": -1.13, "rev-vdW-DF2": -1.03, "RPBE-D3": -1.07, "HSE06-D3": -1.16, "ωB97M-V": -1.17}, "agreement": "All the methods agree on the sign.", "by_how_much_each_binds_more_than_that_CCSD(T)_value_percent": {"RPA+rSE": 4, "RPA": -14, "r²SCAN+rVV10": 14, "rev-vdW-DF2": 4, "RPBE-D3": 8, "HSE06-D3": 17, "ωB97M-V": 18}, "parts_of_RPA+rSE_eV": {"without_correlation": 0.45, "RPA_correlation": -1.3, "single_excitations": -0.18}, "the_cluster": {"adsorption_energy_on_it_alone_eV": {"r²SCAN+rVV10": -1.08, "ωB97M-V": -1.03, "Hartree–Fock": -0.05, "MP2": -1.06, "RPA": -0.87, "RPA+rSE": -1.04, "CCSD(T)": -1.0}, "the_slab's_CCSD(T)_value_with_r²SCAN+rVV10_in_place_of_RPA+rSE_eV": -1.05, "whole_counterpoise_correction_of_extrapolated_MP2_eV": 0.023, "largest_T1_diagnostic": 0.012, "structure": {"about": "In Å, with z along the outward normal. The cluster's last 22 H are its caps.", "adsorbate": ["N 0.00 0.00 0.00", "C -0.87 -0.85 0.72", "C -1.59 -0.36 1.80", "C -2.41 -1.21 2.54", "C -2.53 -2.55 2.19", "C -1.81 -3.04 1.11", "C -0.98 -2.20 0.38", "H 0.10 -0.28 -0.97", "H -0.32 0.96 0.01", "H -1.50 0.69 2.08", "H -2.94 -0.82 3.40", "H -3.17 -3.21 2.76", "H -1.88 -4.08 0.83", "H -0.41 -2.59 -0.46"], "cluster": ["O -0.66 1.24 -2.93", "Si -3.50 -2.48 -2.84", "Si 0.20 2.61 -2.59", "Si 2.89 1.27 -2.54", "Si -2.79 -5.50 -2.37", "O -2.83 -3.87 -2.29", "O 1.62 2.13 -1.98", "O -3.10 -1.20 -1.88", "O 3.22 0.10 -1.50", "Si -3.63 0.35 -1.79", "O 2.26 -2.97 -1.04", "Si 3.77 -0.20 0.00", "Si 2.54 -3.83 0.35", "Si -3.66 2.69 -0.15", "O -2.86 1.40 -0.80", "O 2.53 -0.22 1.03", "H 1.61 -0.07 0.67", "O -5.25 -0.62 1.28", "H -4.34 -0.88 1.49", "H -1.41 1.24 -3.52", "H -3.03 -2.22 -4.23", "H -4.98 -2.51 -2.94", "H 0.51 3.40 -3.81", "H -0.70 3.38 -1.69", "H 2.55 0.72 -3.88", "H 4.10 2.10 -2.75", "H -2.34 -5.97 -3.71", "H -4.18 -5.98 -2.17", "H -1.95 -6.17 -1.35", "H -3.41 0.96 -3.12", "H -5.02 0.37 -1.25", "H 2.59 -3.19 -1.92", "H 4.79 0.81 0.37", "H 4.46 -1.52 0.01", "H 1.48 -4.87 0.39", "H 3.79 -4.63 0.32", "H 2.41 -2.99 1.56", "H -4.50 3.51 -1.06", "H -2.60 3.61 0.33", "H -4.61 2.05 0.79", "H -5.43 0.15 0.74"]}}, "run_times": ["r²SCAN+rVV10 and ωB97M-V on capped clusters or the free adsorbate, in a quadruple-zeta basis, in the DFT code (55 atoms): 12 s on one H100.", "r²SCAN+rVV10 and ωB97M-V on capped clusters or the free adsorbate, in a quadruple-zeta basis, in the DFT code (14 atoms): 4 s on 16 vCPUs (AMD EPYC).", "MP2 on capped clusters or the adsorbate, in triple- and quadruple-zeta bases, in the DFT code (55 atoms): 167 s on one H200.", "MP2 on capped clusters or the adsorbate, in triple- and quadruple-zeta bases, in the DFT code (14 atoms): 9 s on 16 vCPUs (AMD EPYC).", "the RPA on PBEsol's orbitals, for capped clusters or the adsorbate, in triple- and quadruple-zeta bases, in the DFT code (55 atoms): 120 s on one H200.", "the RPA on PBEsol's orbitals, for capped clusters or the adsorbate, in triple- and quadruple-zeta bases, in the DFT code (14 atoms): 9 s on 16 vCPUs (AMD EPYC).", "CCSD(T) on capped clusters or the free adsorbate, in a triple-zeta basis, in the DFT code (55 atoms): 40 s on one H200.", "CCSD(T) on capped clusters or the free adsorbate, in a triple-zeta basis, in the DFT code (14 atoms): 25 s on 16 vCPUs (AMD EPYC).", "the RPA on PBEsol's orbitals, in the DFT code, 3 runs (14 to 115 atoms): 38 to 77 s each on one H200."]}